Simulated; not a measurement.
{"formula": "Sc5Ga", "space_group": "Cmmm", "property": "plasma frequency and Fermi velocity", "method": {"name": "r²SCAN", "program": "The DFT code and BoltzTraP2 26.3.1", "known_error": "In our tests on 28 metals, its plasma frequencies missed the measured ones by 13% in the median and were mostly too high, most of all in the magnets Fe and FeSn, at 1.7 and 2.6 times the measured."}, "notes": ["BoltzTraP2 interpolated the bands from 898 irreducible k-points. The sums over the Fermi surface are at 300 K, without spin–orbit coupling. The plasma frequency is Drude's, unscreened. All electrons are taken to have one mean free path λ, which isn't calculated. Correlations that make electrons heavier are left out.", "These are the figures of the magnetic order that is given, and can change much with that order."], "caution": "The crystal's structure or ground state is in some doubt; see the notes after the results.", "values": {"plasma_frequency_eV": 1.41, "rms_fermi_velocity_1e5_m_per_s": 1.83, "resistivity_times_mean_free_path_1e-16_ohm_m2": 49.8, "lowest_plasma_frequency_eV": 1.2, "highest_plasma_frequency_eV": 1.52, "resistivity_times_mean_free_path_along_best_axis_1e-16_ohm_m2": 43.4, "resistivity_times_mean_free_path_along_worst_axis_1e-16_ohm_m2": 62.8}, "structure": {"cell": {"a": 4.429, "b": 13.783, "c": 4.422}, "sites": [["Sc", "2a", 0, 0, 0], ["Sc", "4i", 0, 0.3354, 0], ["Sc", "4j", 0, 0.1569, 0.5], ["Ga", "2c", 0.5, 0, 0.5]], "relaxed_in": "r²SCAN", "starting_structure": "a calculated one from the Alexandria database"}, "ground_state": {"method": "r²SCAN", "program": "dft", "energy_above_hull_meV_per_atom": 78, "magnetic_order": "antiferromagnetic"}, "notes_on_the_results": {"notes": ["The plasma frequency is 1.52 eV along a, 1.50 along c and 1.20 along b, with a root mean square of 1.41. On their own k-mesh, these sums have 0.51 states per eV and atom at the Fermi level.", "The resistivity times λ is 43.4 × 10⁻¹⁶ Ω m² along c, 47.0 along a and 62.8 along b, with a harmonic mean of 49.8.", "The remaining notes are on the crystal's structure and ground state.", "DFT often gives a metal weak moments that the real one lacks, so this one's may not be real.", "In its magnetic order, a distortion shifts atoms by up to 0.03 Å, which is averaged out in the structure that is given."]}, "run_times": {"this_property": ["r²SCAN single point with band energies, 7 runs (12 atoms, 384 k-points, spin-polarised): from 42 s (bands at 66 k-points) to 1.9 min (bands at 898 k-points) on 16 vCPUs (AMD EPYC), summing to 8.7 min.", "BoltzTraP2, band interpolation and Boltzmann transport, 4 runs (12 atoms, 18 bands): from 5 s (66 irreducible k-points) to 11 s (898 irreducible k-points) on 4 vCPUs (AMD EPYC), summing to 27 s.", "Together these used 2.4 vCPU-hours."]}}